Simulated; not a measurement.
{"material": "amorphous Ti₀.₇Ba₀.₃O₁.₇ on 4H-SiC", "family": "amorphous insulators on GaN and silicon carbide", "design": {"channel": "4H-SiC", "host": "Ti", "guest": "Ba", "share": 0.3, "nitrogen": 0}, "what": "one periodic stack of amorphous Ti₀.₇Ba₀.₃O₁.₇ and 4H-SiC(0001), with two interfaces", "formula": "Ba10Ti24C120H24O70Si120", "method": "Quenched from the melt with the learned potential PET-MAD, and partly relaxed in r²SCAN with the channel's inner planes held. The barriers use this stack's line-up, HSE06 edges for the channel, and dielectric-dependent PBE0 edges for the vibrating glass. The channel is two mirrored halves, whose backs are capped with hydrogen and face each other across a gap.", "check_against_measurements": {"summary": "Barriers for holes were compared with 18 photoemission values from three groups, mostly of simple oxides on GaN. A change of insulator within one group's values was 0.63 eV off, against 1.03 eV for predicting no change, but among the metal oxides alone it was hardly better than predicting no change. Barriers for electrons failed the same check (1.6 eV off, no better than no change), and oxynitrides, the interface's own dipole and the other properties are unchecked.", "properties": {"barrier for holes": {"bar": "missed, with an error in a change of 0.63 eV, where 0.5 was allowed and predicting no change gives 1.03", "least_change_taken_as_resolved": "0.65 eV"}}, "failed": {"barrier for electrons": "an error in a change of 1.63 eV, against a bar of 0.50 and 1.60 for predicting no change"}}, "known_limit": "Against 12 measured cases on GaN and SiC, ten of this method's conduction edges were within about 0.8 eV, as often high as low. MgO's was about 3 eV too low, and that of an oxide of Al and Ti 1.5 eV too high. So a change in the barrier for electrons between insulators was no better than predicting none.", "caveats": ["By our own rule, a cell is partly crystallised if its cations' strongest Bragg peak is over half a perfect crystal's. Glassy ones have 0.15 to 0.4 of it, and some lie between.", "The hybrid's gaps of these glasses can miss those of real films by about 2 eV either way. Silica's is 9.9 eV against a measured 8.9 (Afanas'ev and Stesmans, 2000), and MgO's barriers on GaN are 2.3 eV for holes and 0.1 for electrons, against a measured 1.2 and 2.8 (Supardan and colleagues, 2019)."], "quench_ps": 13.8, "partly_crystallised": false, "strongest_bragg_peak_of_the_cations": 0.345, "barriers_ev": {"electrons": 0.124, "holes": 2.134}, "r2scan_gap_at_one_k_point_ev": 1.809, "largest_force_left_ev_angstrom": 0.092, "structure_from_learned_potential": {"lattice_angstrom": [[9.228, 5.328, 0.0], [-9.228, 5.328, 0.0], [0.0, 0.0, 45.228]], "sites_fractional": [["Si", 0.0033, 0.5029, 0.6056], ["Si", 0.1653, 0.8364, 0.606], ["Si", 0.0026, 0.0047, 0.6045], ["Si", 0.1676, 0.3351, 0.6051], ["Si", 0.3373, 0.6654, 0.6085], ["Si", 0.3331, 0.1701, 0.6062], ["Si", 0.4998, 0.5017, 0.6061], ["Si", 0.6719, 0.8386, 0.6056], ["Si", 0.5058, 0.0048, 0.6062], ["Si", 0.6691, 0.3337, 0.6065], ["Si", 0.8364, 0.6722, 0.607], ["Si", 0.8358, 0.1695, 0.604], ["C", 0.1713, 0.6704, 0.5933], ["C", 0.3359, 0.0028, 0.5931], ["C", 0.1685, 0.1697, 0.5912], ["C", 0.3339, 0.5013, 0.5919], ["C", 0.5011, 0.8345, 0.5933], ["C", 0.5028, 0.3352, 0.5928], ["C", 0.6682, 0.6687, 0.5927], ["C", 0.8365, 0.0039, 0.5908], ["C", 0.6693, 0.1695, 0.5912], ["C", 0.8349, 0.5031, 0.5932], ["C", 0.0007, 0.8366, 0.5914], ["C", 0.0019, 0.3361, 0.5912], ["Si", 0.168, 0.6674, 0.5509], ["Si", 0.3337, 0.0004, 0.5508], ["Si", 0.167, 0.1672, 0.5499], ["Si", 0.3333, 0.5006, 0.5504], ["Si", 0.4996, 0.833, 0.5509], ["Si", 0.5005, 0.3336, 0.5507], ["Si", 0.6669, 0.667, 0.5507], ["Si", 0.8338, 0.0005, 0.5497], ["Si", 0.6669, 0.1671, 0.5499], ["Si", 0.8334, 0.5005, 0.5508], ["Si", 0.9998, 0.8336, 0.5501], ["Si", 0.0004, 0.3338, 0.5499], ["C", 0.1667, 0.5, 0.5364], ["C", 0.3333, 0.8333, 0.5364], ["C", 0.1667, 1.0, 0.5364], ["C", 0.3333, 0.3333, 0.5364], ["C", 0.5, 0.6667, 0.5364], ["C", 0.5, 0.1667, 0.5364], ["C", 0.6667, 0.5, 0.5364], ["C", 0.8333, 0.8333, 0.5364], ["C", 0.6667, 1.0, 0.5364], ["C", 0.8333, 0.3333, 0.5364], ["C", 0.0, 0.6667, 0.5364], ["C", 0.0, 0.1667, 0.5364], ["Si", 0.1667, 0.5, 0.4946], ["Si", 0.3333, 0.8333, 0.4946], ["Si", 0.1667, 1.0, 0.4946], ["Si", 0.3333, 0.3333, 0.4946], ["Si", 0.5, 0.6667, 0.4946], ["Si", 0.5, 0.1667, 0.4946], ["Si", 0.6667, 0.5, 0.4946], ["Si", 0.8333, 0.8333, 0.4946], ["Si", 0.6667, 1.0, 0.4946], ["Si", 0.8333, 0.3333, 0.4946], ["Si", 0.0, 0.6667, 0.4946], ["Si", 0.0, 0.1667, 0.4946], ["C", 0.1667, 0.6667, 0.4806], ["C", 0.3333, 0.0, 0.4806], ["C", 0.1667, 0.1667, 0.4806], ["C", 0.3333, 0.5, 0.4806], ["C", 0.5, 0.8333, 0.4806], ["C", 0.5, 0.3333, 0.4806], ["C", 0.6667, 0.6667, 0.4806], ["C", 0.8333, 0.0, 0.4806], ["C", 0.6667, 0.1667, 0.4806], ["C", 0.8333, 0.5, 0.4806], ["C", 0.0, 0.8333, 0.4806], ["C", 0.0, 0.3333, 0.4806], ["Si", 0.1667, 0.6667, 0.4389], ["Si", 0.3333, 0.0, 0.4389], ["Si", 0.1667, 0.1667, 0.4389], ["Si", 0.3333, 0.5, 0.4389], ["Si", 0.5, 0.8333, 0.4389], ["Si", 0.5, 0.3333, 0.4389], ["Si", 0.6667, 0.6667, 0.4389], ["Si", 0.8333, 0.0, 0.4389], ["Si", 0.6667, 0.1667, 0.4389], ["Si", 0.8333, 0.5, 0.4389], ["Si", 0.0, 0.8333, 0.4389], ["Si", 0.0, 0.3333, 0.4389], ["C", 1.0, 0.5, 0.4251], ["C", 0.1667, 0.8333, 0.4251], ["C", 0.0, 0.0, 0.4251], ["C", 0.1667, 0.3333, 0.4251], ["C", 0.3333, 0.6667, 0.4251], ["C", 0.3333, 0.1667, 0.4251], ["C", 0.5, 0.5, 0.4251], ["C", 0.6667, 0.8333, 0.4251], ["C", 0.5, 1.0, 0.4251], ["C", 0.6667, 0.3333, 0.4251], ["C", 0.8333, 0.6667, 0.4251], ["C", 0.8333, 0.1667, 0.4251], ["Si", 1.0, 0.5, 0.3832], ["Si", 0.1667, 0.8333, 0.3832], ["Si", 0.0, 0.0, 0.3832], ["Si", 0.1667, 0.3333, 0.3832], ["Si", 0.3333, 0.6667, 0.3832], ["Si", 0.3333, 0.1667, 0.3832], ["Si", 0.5, 0.5, 0.3832], ["Si", 0.6667, 0.8333, 0.3832], ["Si", 0.5, 1.0, 0.3832], ["Si", 0.6667, 0.3333, 0.3832], ["Si", 0.8333, 0.6667, 0.3832], ["Si", 0.8333, 0.1667, 0.3832], ["C", 0.1667, 0.6667, 0.3693], ["C", 0.3333, 0.0, 0.3693], ["C", 0.1667, 0.1667, 0.3693], ["C", 0.3333, 0.5, 0.3693], ["C", 0.5, 0.8333, 0.3693], ["C", 0.5, 0.3333, 0.3693], ["C", 0.6667, 0.6667, 0.3693], ["C", 0.8333, 0.0, 0.3693], ["C", 0.6667, 0.1667, 0.3693], ["C", 0.8333, 0.5, 0.3693], ["C", 0.0, 0.8333, 0.3693], ["C", 0.0, 0.3333, 0.3693], ["H", 0.1667, 0.6667, 0.3456], ["H", 0.3333, 0.0, 0.3456], ["H", 0.1667, 0.1667, 0.3456], ["H", 0.3333, 0.5, 0.3456], ["H", 0.5, 0.8333, 0.3456], ["H", 0.5, 0.3333, 0.3456], ["H", 0.6667, 0.6667, 0.3456], ["H", 0.8333, 0.0, 0.3456], ["H", 0.6667, 0.1667, 0.3456], ["H", 0.8333, 0.5, 0.3456], ["H", 0.0, 0.8333, 0.3456], ["H", 0.0, 0.3333, 0.3456], ["Si", 0.0009, 0.5033, 0.0005], ["Si", 0.1656, 0.8386, 0.9986], ["Si", 0.9976, 0.0007, 0.9996], ["Si", 0.1662, 0.3326, 0.0026], ["Si", 0.3285, 0.6661, 0.9988], ["Si", 0.3329, 0.1695, 0.0005], ["Si", 0.5002, 0.5003, 1.0], ["Si", 0.6689, 0.8356, 0.9988], ["Si", 0.4998, 0.0024, 0.9996], ["Si", 0.6689, 0.337, 0.0], ["Si", 0.8317, 0.6688, 0.9997], ["Si", 0.8349, 0.1733, 0.999], ["C", 0.1664, 0.6716, 0.0134], ["C", 0.3332, 0.0025, 0.0135], ["C", 0.1646, 0.1654, 0.0145], ["C", 0.334, 0.5021, 0.0138], ["C", 0.499, 0.8332, 0.012], ["C", 0.5009, 0.3345, 0.0139], ["C", 0.6654, 0.668, 0.0137], ["C", 0.833, 0.0042, 0.013], ["C", 0.6668, 0.169, 0.0135], ["C", 0.8341, 0.5033, 0.0138], ["C", 0.9982, 0.8348, 0.0136], ["C", 0.0007, 0.3363, 0.0146], ["Si", 0.1667, 0.6679, 0.0553], ["Si", 0.3333, 0.0003, 0.0554], ["Si", 0.166, 0.1659, 0.056], ["Si", 0.3338, 0.5009, 0.0557], ["Si", 0.4997, 0.833, 0.0549], ["Si", 0.5003, 0.3334, 0.0557], ["Si", 0.6665, 0.667, 0.0555], ["Si", 0.8333, 0.0008, 0.0552], ["Si", 0.6666, 0.167, 0.0554], ["Si", 0.8336, 0.5008, 0.0556], ["Si", 0.9996, 0.8333, 0.0554], ["Si", 0.9998, 0.3336, 0.056], ["C", 0.1667, 0.5, 0.0695], ["C", 0.3333, 0.8333, 0.0695], ["C", 0.1667, 1.0, 0.0695], ["C", 0.3333, 0.3333, 0.0695], ["C", 0.5, 0.6667, 0.0695], ["C", 0.5, 0.1667, 0.0695], ["C", 0.6667, 0.5, 0.0695], ["C", 0.8333, 0.8333, 0.0695], ["C", 0.6667, 1.0, 0.0695], ["C", 0.8333, 0.3333, 0.0695], ["C", 0.0, 0.6667, 0.0695], ["C", 0.0, 0.1667, 0.0695], ["Si", 0.1667, 0.5, 0.1113], ["Si", 0.3333, 0.8333, 0.1113], ["Si", 0.1667, 1.0, 0.1113], ["Si", 0.3333, 0.3333, 0.1113], ["Si", 0.5, 0.6667, 0.1113], ["Si", 0.5, 0.1667, 0.1113], ["Si", 0.6667, 0.5, 0.1113], ["Si", 0.8333, 0.8333, 0.1113], ["Si", 0.6667, 1.0, 0.1113], ["Si", 0.8333, 0.3333, 0.1113], ["Si", 0.0, 0.6667, 0.1113], ["Si", 0.0, 0.1667, 0.1113], ["C", 0.1667, 0.6667, 0.1253], ["C", 0.3333, 0.0, 0.1253], ["C", 0.1667, 0.1667, 0.1253], ["C", 0.3333, 0.5, 0.1253], ["C", 0.5, 0.8333, 0.1253], ["C", 0.5, 0.3333, 0.1253], ["C", 0.6667, 0.6667, 0.1253], ["C", 0.8333, 0.0, 0.1253], ["C", 0.6667, 0.1667, 0.1253], ["C", 0.8333, 0.5, 0.1253], ["C", 0.0, 0.8333, 0.1253], ["C", 0.0, 0.3333, 0.1253], ["Si", 0.1667, 0.6667, 0.167], ["Si", 0.3333, 0.0, 0.167], ["Si", 0.1667, 0.1667, 0.167], ["Si", 0.3333, 0.5, 0.167], ["Si", 0.5, 0.8333, 0.167], ["Si", 0.5, 0.3333, 0.167], ["Si", 0.6667, 0.6667, 0.167], ["Si", 0.8333, 0.0, 0.167], ["Si", 0.6667, 0.1667, 0.167], ["Si", 0.8333, 0.5, 0.167], ["Si", 0.0, 0.8333, 0.167], ["Si", 0.0, 0.3333, 0.167], ["C", 1.0, 0.5, 0.1808], ["C", 0.1667, 0.8333, 0.1808], ["C", 0.0, 0.0, 0.1808], ["C", 0.1667, 0.3333, 0.1808], ["C", 0.3333, 0.6667, 0.1808], ["C", 0.3333, 0.1667, 0.1808], ["C", 0.5, 0.5, 0.1808], ["C", 0.6667, 0.8333, 0.1808], ["C", 0.5, 1.0, 0.1808], ["C", 0.6667, 0.3333, 0.1808], ["C", 0.8333, 0.6667, 0.1808], ["C", 0.8333, 0.1667, 0.1808], ["Si", 1.0, 0.5, 0.2227], ["Si", 0.1667, 0.8333, 0.2227], ["Si", 0.0, 0.0, 0.2227], ["Si", 0.1667, 0.3333, 0.2227], ["Si", 0.3333, 0.6667, 0.2227], ["Si", 0.3333, 0.1667, 0.2227], ["Si", 0.5, 0.5, 0.2227], ["Si", 0.6667, 0.8333, 0.2227], ["Si", 0.5, 1.0, 0.2227], ["Si", 0.6667, 0.3333, 0.2227], ["Si", 0.8333, 0.6667, 0.2227], ["Si", 0.8333, 0.1667, 0.2227], ["C", 0.1667, 0.6667, 0.2366], ["C", 0.3333, 0.0, 0.2366], ["C", 0.1667, 0.1667, 0.2366], ["C", 0.3333, 0.5, 0.2366], ["C", 0.5, 0.8333, 0.2366], ["C", 0.5, 0.3333, 0.2366], ["C", 0.6667, 0.6667, 0.2366], ["C", 0.8333, 0.0, 0.2366], ["C", 0.6667, 0.1667, 0.2366], ["C", 0.8333, 0.5, 0.2366], ["C", 0.0, 0.8333, 0.2366], ["C", 0.0, 0.3333, 0.2366], ["H", 0.1667, 0.6667, 0.2603], ["H", 0.3333, 0.0, 0.2603], ["H", 0.1667, 0.1667, 0.2603], ["H", 0.3333, 0.5, 0.2603], ["H", 0.5, 0.8333, 0.2603], ["H", 0.5, 0.3333, 0.2603], ["H", 0.6667, 0.6667, 0.2603], ["H", 0.8333, 0.0, 0.2603], ["H", 0.6667, 0.1667, 0.2603], ["H", 0.8333, 0.5, 0.2603], ["H", 0.0, 0.8333, 0.2603], ["H", 0.0, 0.3333, 0.2603], ["O", 0.6813, 0.1831, 0.9149], ["Ti", 0.0176, 0.3629, 0.6668], ["O", 0.4314, 0.0936, 0.8341], ["O", 0.1657, 0.8573, 0.9628], ["Ti", 0.2311, 0.6045, 0.7343], ["O", 0.6841, 0.4595, 0.7597], ["O", 0.1373, 0.8453, 0.8533], ["O", 0.9959, 0.7223, 0.6964], ["O", 0.5277, 0.0254, 0.6423], ["O", 0.817, 0.4869, 0.9161], ["O", 0.3275, 0.3533, 0.69], ["O", 0.5637, 0.7239, 0.8576], ["O", 0.2236, 0.7682, 0.7362], ["O", 0.5063, 0.3703, 0.9141], ["Ti", 0.3792, 0.8655, 0.7683], ["O", 0.7711, 0.9188, 0.9037], ["O", 0.0054, 0.1811, 0.6858], ["O", 0.8404, 0.1991, 0.9633], ["Ti", 0.6791, 0.5052, 0.9351], ["O", 0.8377, 0.1719, 0.6409], ["O", 0.5824, 0.6382, 0.6902], ["Ba", 0.8565, 0.7569, 0.86], ["O", 0.4882, 0.5, 0.6418], ["O", 0.1567, 0.0186, 0.6889], ["Ba", 0.3931, 0.3096, 0.7634], ["O", 0.2385, 0.8439, 0.7943], ["O", 0.6903, 0.8378, 0.9629], ["O", 0.0704, 0.4343, 0.7517], ["O", 0.0844, 0.1844, 0.7426], ["O", 0.8187, 0.6688, 0.9632], ["O", 0.0123, 0.4025, 0.9158], ["Ti", 0.6126, 0.1058, 0.7352], ["O", 0.004, 0.0128, 0.6413], ["Ti", 0.3504, 0.3396, 0.9353], ["Ba", 0.0088, 0.8955, 0.7446], ["O", 0.6968, 0.5255, 0.8261], ["O", 0.5192, 0.9148, 0.7995], ["Ti", 0.8362, 0.9977, 0.6668], ["O", 0.0053, 0.8774, 0.9151], ["Ba", 0.1407, 0.7264, 0.9084], ["O", 0.7035, 0.7971, 0.7418], ["O", 0.9473, 0.4991, 0.7968], ["O", 0.693, 0.003, 0.69], ["Ti", 0.6089, 0.8721, 0.8807], ["Ti", 0.5878, 0.0722, 0.8237], ["O", 0.0106, 0.2693, 0.8014], ["Ti", 0.4024, 0.5413, 0.6736], ["Ti", 0.7956, 0.5471, 0.7923], ["O", 0.0039, 0.4954, 0.9643], ["Ti", 0.0046, 0.269, 0.7258], ["O", 0.3963, 0.4635, 0.8033], ["O", 0.1328, 0.4543, 0.6985], ["O", 0.4998, 0.484, 0.9637], ["O", 0.0107, 0.4931, 0.6415], ["Ti", 0.4975, 0.0318, 0.9244], ["O", 0.8143, 0.2036, 0.7459], ["O", 0.3503, 0.6708, 0.7673], ["Ba", 0.4575, 0.3815, 0.8542], ["O", 0.2007, 0.1783, 0.9167], ["Ti", 0.2383, 0.9596, 0.8241], ["O", 0.3207, 0.1758, 0.9643], ["O", 0.18, 0.0765, 0.8044], ["Ti", 0.8978, 0.3231, 0.7829], ["O", 0.5659, 0.1645, 0.7001], ["O", 0.2996, 0.6436, 0.9626], ["O", 0.6856, 0.354, 0.9636], ["O", 0.3462, 0.6539, 0.6448], ["O", 0.6982, 0.8637, 0.6409], ["O", 0.8752, 0.738, 0.7883], ["Ba", 0.3279, 0.8741, 0.6826], ["O", 0.8549, 0.8731, 0.6898], ["O", 0.3205, 0.0108, 0.9161], ["O", 0.7225, 0.2234, 0.8029], ["O", 0.3883, 0.6706, 0.7065], ["O", 0.8504, 0.6868, 0.643], ["Ti", 0.9991, 0.8326, 0.6683], ["O", 0.5001, 0.005, 0.9635], ["Ti", 0.1679, 0.4714, 0.9434], ["Ti", 0.196, 0.1845, 0.6706], ["O", 0.2932, 0.4628, 0.9172], ["O", 0.4633, 0.8673, 0.9043], ["O", 0.9253, 0.0125, 0.8399], ["O", 0.1732, 0.2821, 0.8492], ["O", 0.9955, 0.9925, 0.963], ["Ti", 0.8174, 0.8299, 0.9357], ["O", 0.1581, 0.3302, 0.6416], ["O", 0.3162, 0.1747, 0.6419], ["O", 0.6724, 0.3182, 0.6431], ["O", 0.1487, 0.8393, 0.6418], ["Ti", 0.6767, 0.1753, 0.6671], ["O", 0.7069, 0.663, 0.9139], ["O", 0.6606, 0.0296, 0.8559], ["O", 0.4656, 0.0808, 0.7589], ["Ba", 0.2234, 0.5371, 0.8187], ["Ti", 0.8296, 0.3335, 0.9365], ["Ti", 0.1641, 0.012, 0.9372], ["O", 0.1718, 0.3314, 0.9657], ["Ba", 0.6138, 0.7234, 0.7969], ["O", 0.5306, 0.9119, 0.735], ["Ti", 0.6154, 0.8054, 0.7116], ["Ba", 0.9814, 0.1715, 0.8911], ["O", 0.8468, 0.3122, 0.6874], ["Ti", 0.0709, 0.1536, 0.8216], ["Ba", 0.7282, 0.5026, 0.6945]]}, "structure_after_r2scan": {"lattice_angstrom": [[9.228, 5.328, 0.0], [-9.228, 5.328, 0.0], [0.0, 0.0, 45.228]], "sites_fractional": [["Si", 0.001, 0.4992, 0.606], ["Si", 0.1636, 0.8331, 0.6061], ["Si", 0.0001, 0.001, 0.6046], ["Si", 0.1653, 0.3317, 0.6053], ["Si", 0.3357, 0.6616, 0.6083], ["Si", 0.3309, 0.1666, 0.606], ["Si", 0.4982, 0.4977, 0.6057], ["Si", 0.669, 0.8351, 0.6056], ["Si", 0.5021, 0.0003, 0.6057], ["Si", 0.6658, 0.3303, 0.6062], ["Si", 0.8342, 0.6687, 0.607], ["Si", 0.8333, 0.1659, 0.604], ["C", 0.1692, 0.667, 0.5937], ["C", 0.3334, 0.9996, 0.593], ["C", 0.166, 0.1666, 0.5914], ["C", 0.3322, 0.4978, 0.5919], ["C", 0.4992, 0.8313, 0.5931], ["C", 0.5003, 0.3318, 0.5925], ["C", 0.6664, 0.666, 0.5928], ["C", 0.8343, 0.0006, 0.591], ["C", 0.667, 0.1663, 0.5913], ["C", 0.833, 0.5, 0.5934], ["C", 0.999, 0.8336, 0.5916], ["C", 0.9998, 0.3331, 0.5915], ["Si", 0.1676, 0.6667, 0.551], ["Si", 0.3332, 0.9998, 0.5507], ["Si", 0.1665, 0.1667, 0.55], ["Si", 0.3329, 0.4998, 0.5504], ["Si", 0.4993, 0.8324, 0.5508], ["Si", 0.5001, 0.3329, 0.5505], ["Si", 0.6667, 0.6665, 0.5507], ["Si", 0.8335, 0.0001, 0.5497], ["Si", 0.6666, 0.1666, 0.5499], ["Si", 0.8331, 0.5, 0.5508], ["Si", 0.9996, 0.8332, 0.5502], ["Si", 0.0, 0.3333, 0.55], ["C", 0.1667, 0.5, 0.5364], ["C", 0.3333, 0.8333, 0.5364], ["C", 0.1667, 1.0, 0.5364], ["C", 0.3333, 0.3333, 0.5364], ["C", 0.5, 0.6667, 0.5364], ["C", 0.5, 0.1667, 0.5364], ["C", 0.6667, 0.5, 0.5364], ["C", 0.8333, 0.8333, 0.5364], ["C", 0.6667, 1.0, 0.5364], ["C", 0.8333, 0.3333, 0.5364], ["C", 0.0, 0.6667, 0.5364], ["C", 0.0, 0.1667, 0.5364], ["Si", 0.1667, 0.5, 0.4946], ["Si", 0.3333, 0.8333, 0.4946], ["Si", 0.1667, 1.0, 0.4946], ["Si", 0.3333, 0.3333, 0.4946], ["Si", 0.5, 0.6667, 0.4946], ["Si", 0.5, 0.1667, 0.4946], ["Si", 0.6667, 0.5, 0.4946], ["Si", 0.8333, 0.8333, 0.4946], ["Si", 0.6667, 1.0, 0.4946], ["Si", 0.8333, 0.3333, 0.4946], ["Si", 0.0, 0.6667, 0.4946], ["Si", 0.0, 0.1667, 0.4946], ["C", 0.1667, 0.6667, 0.4806], ["C", 0.3333, 0.0, 0.4806], ["C", 0.1667, 0.1667, 0.4806], ["C", 0.3333, 0.5, 0.4806], ["C", 0.5, 0.8333, 0.4806], ["C", 0.5, 0.3333, 0.4806], ["C", 0.6667, 0.6667, 0.4806], ["C", 0.8333, 0.0, 0.4806], ["C", 0.6667, 0.1667, 0.4806], ["C", 0.8333, 0.5, 0.4806], ["C", 0.0, 0.8333, 0.4806], ["C", 0.0, 0.3333, 0.4806], ["Si", 0.1667, 0.6667, 0.4389], ["Si", 0.3333, 0.0, 0.4389], ["Si", 0.1667, 0.1667, 0.4389], ["Si", 0.3333, 0.5, 0.4389], ["Si", 0.5, 0.8333, 0.4389], ["Si", 0.5, 0.3333, 0.4389], ["Si", 0.6667, 0.6667, 0.4389], ["Si", 0.8333, 0.0, 0.4389], ["Si", 0.6667, 0.1667, 0.4389], ["Si", 0.8333, 0.5, 0.4389], ["Si", 0.0, 0.8333, 0.4389], ["Si", 0.0, 0.3333, 0.4389], ["C", 1.0, 0.5, 0.4251], ["C", 0.1667, 0.8333, 0.4251], ["C", 0.0, 0.0, 0.4251], ["C", 0.1667, 0.3333, 0.4251], ["C", 0.3333, 0.6667, 0.4251], ["C", 0.3333, 0.1667, 0.4251], ["C", 0.5, 0.5, 0.4251], ["C", 0.6667, 0.8333, 0.4251], ["C", 0.5, 1.0, 0.4251], ["C", 0.6667, 0.3333, 0.4251], ["C", 0.8333, 0.6667, 0.4251], ["C", 0.8333, 0.1667, 0.4251], ["Si", 1.0, 0.5, 0.3832], ["Si", 0.1667, 0.8333, 0.3832], ["Si", 0.0, 0.0, 0.3832], ["Si", 0.1667, 0.3333, 0.3832], ["Si", 0.3333, 0.6667, 0.3832], ["Si", 0.3333, 0.1667, 0.3832], ["Si", 0.5, 0.5, 0.3832], ["Si", 0.6667, 0.8333, 0.3832], ["Si", 0.5, 1.0, 0.3832], ["Si", 0.6667, 0.3333, 0.3832], ["Si", 0.8333, 0.6667, 0.3832], ["Si", 0.8333, 0.1667, 0.3832], ["C", 0.1667, 0.6667, 0.3693], ["C", 0.3333, 0.0, 0.3693], ["C", 0.1667, 0.1667, 0.3693], ["C", 0.3333, 0.5, 0.3693], ["C", 0.5, 0.8333, 0.3693], ["C", 0.5, 0.3333, 0.3693], ["C", 0.6667, 0.6667, 0.3693], ["C", 0.8333, 0.0, 0.3693], ["C", 0.6667, 0.1667, 0.3693], ["C", 0.8333, 0.5, 0.3693], ["C", 0.0, 0.8333, 0.3693], ["C", 0.0, 0.3333, 0.3693], ["H", 0.1667, 0.6667, 0.3456], ["H", 0.3333, 0.0, 0.3456], ["H", 0.1667, 0.1667, 0.3456], ["H", 0.3333, 0.5, 0.3456], ["H", 0.5, 0.8333, 0.3456], ["H", 0.5, 0.3333, 0.3456], ["H", 0.6667, 0.6667, 0.3456], ["H", 0.8333, 0.0, 0.3456], ["H", 0.6667, 0.1667, 0.3456], ["H", 0.8333, 0.5, 0.3456], ["H", 0.0, 0.8333, 0.3456], ["H", 0.0, 0.3333, 0.3456], ["Si", 0.0007, 0.5011, 0.0004], ["Si", 0.1656, 0.836, 0.9991], ["Si", 0.9977, 0.9986, 0.9998], ["Si", 0.166, 0.3304, 0.0028], ["Si", 0.328, 0.6632, 0.9989], ["Si", 0.3327, 0.1672, 0.0007], ["Si", 0.5001, 0.498, 0.0001], ["Si", 0.669, 0.8334, 0.9992], ["Si", 0.4995, 0.9996, 0.9996], ["Si", 0.6686, 0.3346, 0.0002], ["Si", 0.8317, 0.6666, 0.0002], ["Si", 0.834, 0.1706, 0.9993], ["C", 0.1662, 0.6693, 0.0134], ["C", 0.3336, 0.0006, 0.0135], ["C", 0.1648, 0.1636, 0.0146], ["C", 0.3339, 0.4999, 0.0139], ["C", 0.4988, 0.8309, 0.012], ["C", 0.5007, 0.3325, 0.0139], ["C", 0.6651, 0.6659, 0.0139], ["C", 0.8332, 0.0025, 0.0131], ["C", 0.666, 0.1666, 0.0135], ["C", 0.8342, 0.5012, 0.0139], ["C", 0.9982, 0.8329, 0.0138], ["C", 0.0006, 0.3342, 0.0145], ["Si", 0.1665, 0.6674, 0.0553], ["Si", 0.3334, 0.0001, 0.0554], ["Si", 0.1658, 0.1655, 0.056], ["Si", 0.3339, 0.5006, 0.0557], ["Si", 0.4996, 0.8324, 0.0549], ["Si", 0.5003, 0.3329, 0.0557], ["Si", 0.6662, 0.6664, 0.0555], ["Si", 0.8334, 0.0006, 0.0552], ["Si", 0.6664, 0.1666, 0.0554], ["Si", 0.8337, 0.5005, 0.0556], ["Si", 0.9995, 0.833, 0.0554], ["Si", 0.9997, 0.3332, 0.0559], ["C", 0.1667, 0.5, 0.0695], ["C", 0.3333, 0.8333, 0.0695], ["C", 0.1667, 1.0, 0.0695], ["C", 0.3333, 0.3333, 0.0695], ["C", 0.5, 0.6667, 0.0695], ["C", 0.5, 0.1667, 0.0695], ["C", 0.6667, 0.5, 0.0695], ["C", 0.8333, 0.8333, 0.0695], ["C", 0.6667, 1.0, 0.0695], ["C", 0.8333, 0.3333, 0.0695], ["C", 0.0, 0.6667, 0.0695], ["C", 0.0, 0.1667, 0.0695], ["Si", 0.1667, 0.5, 0.1113], ["Si", 0.3333, 0.8333, 0.1113], ["Si", 0.1667, 1.0, 0.1113], ["Si", 0.3333, 0.3333, 0.1113], ["Si", 0.5, 0.6667, 0.1113], ["Si", 0.5, 0.1667, 0.1113], ["Si", 0.6667, 0.5, 0.1113], ["Si", 0.8333, 0.8333, 0.1113], ["Si", 0.6667, 1.0, 0.1113], ["Si", 0.8333, 0.3333, 0.1113], ["Si", 0.0, 0.6667, 0.1113], ["Si", 0.0, 0.1667, 0.1113], ["C", 0.1667, 0.6667, 0.1253], ["C", 0.3333, 0.0, 0.1253], ["C", 0.1667, 0.1667, 0.1253], ["C", 0.3333, 0.5, 0.1253], ["C", 0.5, 0.8333, 0.1253], ["C", 0.5, 0.3333, 0.1253], ["C", 0.6667, 0.6667, 0.1253], ["C", 0.8333, 0.0, 0.1253], ["C", 0.6667, 0.1667, 0.1253], ["C", 0.8333, 0.5, 0.1253], ["C", 0.0, 0.8333, 0.1253], ["C", 0.0, 0.3333, 0.1253], ["Si", 0.1667, 0.6667, 0.167], ["Si", 0.3333, 0.0, 0.167], ["Si", 0.1667, 0.1667, 0.167], ["Si", 0.3333, 0.5, 0.167], ["Si", 0.5, 0.8333, 0.167], ["Si", 0.5, 0.3333, 0.167], ["Si", 0.6667, 0.6667, 0.167], ["Si", 0.8333, 0.0, 0.167], ["Si", 0.6667, 0.1667, 0.167], ["Si", 0.8333, 0.5, 0.167], ["Si", 0.0, 0.8333, 0.167], ["Si", 0.0, 0.3333, 0.167], ["C", 1.0, 0.5, 0.1808], ["C", 0.1667, 0.8333, 0.1808], ["C", 0.0, 0.0, 0.1808], ["C", 0.1667, 0.3333, 0.1808], ["C", 0.3333, 0.6667, 0.1808], ["C", 0.3333, 0.1667, 0.1808], ["C", 0.5, 0.5, 0.1808], ["C", 0.6667, 0.8333, 0.1808], ["C", 0.5, 1.0, 0.1808], ["C", 0.6667, 0.3333, 0.1808], ["C", 0.8333, 0.6667, 0.1808], ["C", 0.8333, 0.1667, 0.1808], ["Si", 1.0, 0.5, 0.2227], ["Si", 0.1667, 0.8333, 0.2227], ["Si", 0.0, 0.0, 0.2227], ["Si", 0.1667, 0.3333, 0.2227], ["Si", 0.3333, 0.6667, 0.2227], ["Si", 0.3333, 0.1667, 0.2227], ["Si", 0.5, 0.5, 0.2227], ["Si", 0.6667, 0.8333, 0.2227], ["Si", 0.5, 1.0, 0.2227], ["Si", 0.6667, 0.3333, 0.2227], ["Si", 0.8333, 0.6667, 0.2227], ["Si", 0.8333, 0.1667, 0.2227], ["C", 0.1667, 0.6667, 0.2366], ["C", 0.3333, 0.0, 0.2366], ["C", 0.1667, 0.1667, 0.2366], ["C", 0.3333, 0.5, 0.2366], ["C", 0.5, 0.8333, 0.2366], ["C", 0.5, 0.3333, 0.2366], ["C", 0.6667, 0.6667, 0.2366], ["C", 0.8333, 0.0, 0.2366], ["C", 0.6667, 0.1667, 0.2366], ["C", 0.8333, 0.5, 0.2366], ["C", 0.0, 0.8333, 0.2366], ["C", 0.0, 0.3333, 0.2366], ["H", 0.1667, 0.6667, 0.2603], ["H", 0.3333, 0.0, 0.2603], ["H", 0.1667, 0.1667, 0.2603], ["H", 0.3333, 0.5, 0.2603], ["H", 0.5, 0.8333, 0.2603], ["H", 0.5, 0.3333, 0.2603], ["H", 0.6667, 0.6667, 0.2603], ["H", 0.8333, 0.0, 0.2603], ["H", 0.6667, 0.1667, 0.2603], ["H", 0.8333, 0.5, 0.2603], ["H", 0.0, 0.8333, 0.2603], ["H", 0.0, 0.3333, 0.2603], ["O", 0.6773, 0.1761, 0.9146], ["Ti", 0.0058, 0.3515, 0.6673], ["O", 0.4245, 0.0601, 0.8332], ["O", 0.1661, 0.8529, 0.9632], ["Ti", 0.2337, 0.582, 0.7338], ["O", 0.6831, 0.4397, 0.7632], ["O", 0.1346, 0.8121, 0.8531], ["O", 0.9942, 0.716, 0.6964], ["O", 0.5201, 0.0147, 0.642], ["O", 0.8171, 0.4831, 0.9164], ["O", 0.3163, 0.3404, 0.6899], ["O", 0.5767, 0.7121, 0.8584], ["O", 0.2284, 0.7469, 0.7362], ["O", 0.5062, 0.3661, 0.9144], ["Ti", 0.3874, 0.8413, 0.7677], ["O", 0.7735, 0.9159, 0.9051], ["O", 0.998, 0.1699, 0.686], ["O", 0.8378, 0.1942, 0.9635], ["Ti", 0.6779, 0.5011, 0.9356], ["O", 0.8329, 0.1646, 0.6412], ["O", 0.5783, 0.6141, 0.6899], ["Ba", 0.8517, 0.7292, 0.8619], ["O", 0.4861, 0.4891, 0.6414], ["O", 0.1479, 0.0088, 0.6889], ["Ba", 0.3992, 0.2722, 0.7639], ["O", 0.2416, 0.8149, 0.7934], ["O", 0.6909, 0.8348, 0.9634], ["O", 0.0794, 0.4093, 0.7533], ["O", 0.0899, 0.1584, 0.7428], ["O", 0.8197, 0.6656, 0.9637], ["O", 0.0075, 0.3906, 0.916], ["Ti", 0.6211, 0.0735, 0.731], ["O", 0.999, 0.007, 0.6417], ["Ti", 0.3499, 0.3355, 0.9356], ["Ba", 0.0059, 0.8655, 0.7461], ["O", 0.6969, 0.4927, 0.8288], ["O", 0.5199, 0.8823, 0.8002], ["Ti", 0.8273, 0.9893, 0.667], ["O", 0.0074, 0.8713, 0.9156], ["Ba", 0.1338, 0.7128, 0.9112], ["O", 0.707, 0.7552, 0.7419], ["O", 0.945, 0.4658, 0.7975], ["O", 0.6891, 0.9983, 0.6914], ["Ti", 0.6134, 0.8592, 0.8811], ["Ti", 0.5835, 0.0421, 0.8233], ["O", 0.9949, 0.2278, 0.8015], ["Ti", 0.3961, 0.5264, 0.6725], ["Ti", 0.7981, 0.5212, 0.795], ["O", 0.0043, 0.492, 0.9641], ["Ti", 0.014, 0.2486, 0.7267], ["O", 0.395, 0.4252, 0.8033], ["O", 0.122, 0.4405, 0.699], ["O", 0.4996, 0.4808, 0.9638], ["O", 0.0048, 0.4862, 0.6422], ["Ti", 0.4979, 0.0183, 0.9242], ["O", 0.8183, 0.1784, 0.7446], ["O", 0.3551, 0.6441, 0.7664], ["Ba", 0.451, 0.3359, 0.8543], ["O", 0.2038, 0.1724, 0.9164], ["Ti", 0.2315, 0.9237, 0.8234], ["O", 0.3203, 0.1717, 0.9644], ["O", 0.1738, 0.0429, 0.8044], ["Ti", 0.8894, 0.2896, 0.7827], ["O", 0.554, 0.1402, 0.6993], ["O", 0.2981, 0.6371, 0.9629], ["O", 0.6849, 0.3501, 0.9638], ["O", 0.3447, 0.6471, 0.6446], ["O", 0.6909, 0.8569, 0.6412], ["O", 0.88, 0.7137, 0.7921], ["Ba", 0.325, 0.8492, 0.6818], ["O", 0.8409, 0.8614, 0.6907], ["O", 0.3223, 0.0016, 0.9163], ["O", 0.7133, 0.1934, 0.8016], ["O", 0.3859, 0.6488, 0.7055], ["O", 0.848, 0.6828, 0.6431], ["Ti", 0.9996, 0.828, 0.6682], ["O", 0.4999, 0.9978, 0.9635], ["Ti", 0.1658, 0.4653, 0.9436], ["Ti", 0.1889, 0.1739, 0.6696], ["O", 0.2906, 0.4565, 0.9173], ["O", 0.4657, 0.8542, 0.9042], ["O", 0.9264, 0.9856, 0.8424], ["O", 0.1712, 0.2555, 0.8481], ["O", 0.9969, 0.9893, 0.9631], ["Ti", 0.8199, 0.8268, 0.9371], ["O", 0.1537, 0.324, 0.642], ["O", 0.3129, 0.1681, 0.6418], ["O", 0.6642, 0.3123, 0.6428], ["O", 0.1475, 0.8346, 0.6422], ["Ti", 0.6658, 0.1662, 0.6659], ["O", 0.7063, 0.6597, 0.915], ["O", 0.6633, 0.0163, 0.8561], ["O", 0.4747, 0.0479, 0.7564], ["Ba", 0.2154, 0.4997, 0.8154], ["Ti", 0.8257, 0.3254, 0.9365], ["Ti", 0.1674, 0.007, 0.9374], ["O", 0.1715, 0.3267, 0.9659], ["Ba", 0.6083, 0.6845, 0.7972], ["O", 0.5437, 0.8796, 0.7362], ["Ti", 0.6281, 0.7808, 0.7117], ["Ba", 0.984, 0.1626, 0.8908], ["O", 0.8344, 0.3037, 0.687], ["Ti", 0.0656, 0.1204, 0.8219], ["Ba", 0.7323, 0.4942, 0.6914]]}, "definitions": "The barrier for holes is the channel's valence edge less the insulator's, and that for electrons is the insulator's conduction edge less the channel's. By our own rule, the glass's valence edge passes over one filled level for every 20 anions, which in oxides usually puts it 0.2 to 0.7 eV under the highest, and with nitrogen can put it further. Its conduction edge passes over up to as many empty levels that are spread over fewer than ten atoms.", "run_times": ["r²SCAN and HSE06 on the channel's crystal (8 atoms): 8 s on 16 vCPUs (Intel Xeon).", "melt, quench and vibrations of the glass with PET-MAD, 6 runs (100 atoms): 985 to 2,118 s each on 4 vCPUs (AMD EPYC, Intel Xeon).", "r²SCAN relaxation of the glass in the DFT code, 6 runs (100 atoms): 268 to 1,033 s each on 16 vCPUs (Intel Xeon).", "levels of the glass in the DFT code, once with HSE06 and twice with dielectric-dependent PBE0, 6 runs (100 atoms): 433 to 923 s each on 16 vCPUs (Intel Xeon).", "melt and quench of the insulator on the channel with PET-MAD, 10 runs (272 atoms): 665 to 1,252 s each on 16 vCPUs (AMD EPYC, Intel Xeon).", "r²SCAN relaxation of the stack in the DFT code, 10 runs (368 atoms): 292 to 510 s each on 16 vCPUs (Intel Xeon)."]}